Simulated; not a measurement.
{"film": "amorphous In–Zn oxide (In:Zn = 2:1)", "defect": "one H in an oxygen vacancy", "method": "Plane-wave PAW DFT in VASP 6.6.1, with the potentials In_d, Ga_d_GW, Zn, O and H, at 450 eV, in a periodic amorphous cell of about 72 metal atoms, made self-consistent at the one k-point (¼, ¼, ¼). Each run begins with a rough one in PBEsol, which in a charged cell gives a BRMIX warning, as it starts from neutral atoms. Every run is a single point at a structure that r²SCAN relaxed in our DFT code, in a cell that a learned potential had quenched. A defect's structure is a minimum from a search about one site. It needn't be the lowest there, nor its charge the stable one. The cell has one defect for about 100 O, and a uniform background cancels any charge. Its O are matched to the perfect film's by the least movement, which also names any vacant site, and a distance from the defect is from the nearest of that site and its H. r²SCAN and LAK are meta-GGAs, and HSE06 is a screened hybrid. A shift is a core electron's binding energy, as XPS sees it, less its element's mean in the perfect cell. An initial-state shift has no hole, and is that of the depth of r²SCAN's 1s level, for the metals too. A shift with the hole comes from the cost in total energy of taking an electron from one atom's O 1s, In 3d, Ga 2p or Zn 2p shell and out of the cell, while the valence electrons relax, without spin, and the atoms and the other core electrons are held. That cost less the 1s level's depth is set against its mean over eight O, or two atoms of that metal, drawn at random from the perfect cell, and the difference is added to the initial-state shift. A defect's cell is aligned with the perfect one on the levels of the half of the atoms that lie furthest from the defect. The atoms described are any hydroxyl's O, the nearest metal to any H on metal and, where electrons are trapped, the nearby metal or pair of metals whose spheres gain most s electrons in r²SCAN. Beside an H, those must also match the metals that hold the electrons in our DFT code. If that leaves no O or no metal, the most changed one is added, which is that within 4 Å whose 1s level the defect moves most, up or down. In, Ga and Zn count as bonded to O within 2.65, 2.35 and 2.5 Å, and to H within 2.45, 2.2 and 2.25, and H to O within 1.3.", "film's_making": "The film is modelled by 8 cubic, periodic and stoichiometric cells of 168 atoms, with no surface and no hydrogen of their own. A learned potential cooled each from a melt, at 30 K/ps from 1,900 to 700 K, at no pressure. Most compositions were cooled more slowly, but those like this one then tend to crystallise. r²SCAN relaxed the cells to zero pressure, though a cube keeps a shear stress of about 1 GPa, and aged them: it put a vacancy (neutral, and +2) or a proton at each O, or a hydride beside each metal atom, relaxed, undid that and relaxed again, and kept any form that was over 0.04 eV lower with no O–O or metal–metal bond. A wider search can still find lower ones. A sputtered or ALD film isn't made so, and its structure may differ.", "known_errors": "An initial-state shift can have the wrong sign beside a defect: in our first 450 or so defects, r²SCAN's hole added 0.4 to 1.0 eV at a hydroxyl, and took 0.3 to 1.0 eV from a metal with trapped electrons, 0.2 ± 0.1 from a hydride's metal and 0.1 ± 0.2 from an O beside a vacancy. Beside a charged defect that was alone, with no free carriers, the shifts would be roughly 0.2 eV higher for each positive charge and lower for each negative one, which can be 100% of them, and that isn't added. The few drawn atoms leave the zero of the shifts with a hole unsure by about 0.04 eV, or 8% of a shift of 0.5 eV. In five defects' cells, a cutoff of 600 eV or four k-points moved r²SCAN's shifts by at most 0.01 eV, or 2% of their mean size. Between gases, such shifts were within about 5% of those of PySCF with all electrons, though each metal had only two or three gases. No larger cell was tried, and no second code has repeated a film.", "lab_check": "Against hydroxyls' measured O 1s shifts in eight crystalline hydroxides and oxyhydroxides, r²SCAN's were 14% (0.16 eV) off on average, mostly too small, which passes our bar of 25%. LAK's and HSE06's were 12% off. In amorphous InGaZnO₄, ZnGa₂O₄ and ZnAl₂O₄, seven separations of O 1s from a metal's line, less the same in that metal's own oxide, were 92% (0.23 eV) off in r²SCAN, which misses that bar, though the sources themselves scatter by 0.1 to 0.3 eV. The shifts of metal–metal bonds in GaSe and InSe had the right sign and were 33% too small, but are too few for a test. No shift at a vacancy or a hydride was checked.", "series": "XPS shifts: single H atoms in oxygen vacancies in amorphous In–Zn oxide (In:Zn = 2:1)", "cell": {"name": "cell 8, site 113", "atoms_with_no_defect": "In48 Zn24 O96", "side_Å": 13.08, "film's_density_g/cm³": 6.48}, "charge": "+1", "hydrogen_is": "H on metal", "metals_about_the_vacant_site_in_the_perfect_film": "In3Zn", "atoms_within_4_Å_of_the_defect_or_described_below,_by_their_numbers_in_this_cell,_xyz_in_Å": "the vacant site: -0.04 0.45 -0.17; H 167: 0.00 0.00 0.00; In 26: 1.62 -0.51 0.82; In 15: -2.03 0.28 0.52; In 40: 0.65 2.51 0.97; O 87: -1.36 2.11 1.37; Zn 51: -0.88 2.44 -1.75; O 137: 0.93 0.92 2.39; O 104: 2.52 1.44 0.22; O 130: -2.35 1.17 -1.53; O 72: -2.37 -1.59 -0.56; O 131: 0.68 3.19 -0.99; O 88: -1.81 -0.83 2.27; O 121: 0.02 -0.97 -2.95; O 166: 0.85 -2.15 2.09; O 80: 2.72 -1.93 -0.16; In 21: -1.17 -2.44 -2.06; In 1: -0.45 -0.14 3.58; O 93: 0.02 -3.62 -0.77; O 129: -0.52 2.07 -3.68; In 33: 2.84 2.83 -1.45", "about_this_form": ["The film doesn't go back once this defect is undone, so its changes include a lasting rearrangement."], "atoms": [{"line": "O 1s of atom 87", "is": "the most changed O within 4 Å", "neighbours_(and_how_many_O_each_metal_has)": "In at 2.08 Å (5 O), In at 2.09 Å (5 O), In at 2.13 Å (5 O)", "from_the_defect_Å": 2.63, "in_the_perfect_film": "In at 2.08 Å (5 O), In at 2.12 Å (6 O), In at 2.18 Å (6 O)", "moved_from_there_Å": 0.3, "initial-state_shift_in_r²SCAN_eV": 0.01, "of_which_the_change_from_the_perfect_film_eV": 0.31, "shift_with_the_hole_eV": {"r²SCAN": -0.09, "LAK": -0.06, "HSE06": -0.07}}, {"line": "In 3d of atom 26", "is": "the nearest metal to an H on metal", "neighbours": "O at 2.05, 2.22, 2.22, 2.23 and 2.60 Å; H at 1.88 Å; nearest metal In at 3.18 Å", "from_the_defect_Å": 1.88, "in_the_perfect_film": "O at 2.03, 2.14, 2.20, 2.23, 2.23 and 2.61 Å; nearest metal In at 3.02 Å", "moved_from_there_Å": 0.1, "initial-state_shift_in_r²SCAN_eV": 0.37, "of_which_the_change_from_the_perfect_film_eV": 0.28, "shift_with_the_hole_eV": {"r²SCAN": 0.18, "LAK": 0.17, "HSE06": 0.16}}], "other_atoms_within_4_Å": {"columns": "the atom (and its neighbours), its distance from the defect in Å, its initial-state shift in r²SCAN, and the change in that from the perfect film, in eV", "rows": ["In 15 (5 O and 1 H, was 6 O) 2.11 -0.06 0.35", "In 40 (5 O, was 6 O) 2.46 0.46 0.42", "Zn 51 (4 O) 2.67 0.40 0.15", "O 137 (In4) 2.73 0.73 0.08", "O 104 (In4) 2.77 0.17 0.23", "O 130 (In2Zn2) 2.77 0.00 0.22", "O 72 (In3Zn) 2.91 -0.11 0.08", "O 131 (In3Zn) 2.94 0.01 -0.14", "O 88 (In2Zn) 3.02 -0.10 -0.12", "O 121 (In3) 3.11 -0.17 -0.04", "O 166 (In3Zn) 3.12 0.17 0.02", "O 80 (In2Zn) 3.34 -0.15 0.14", "In 21 (5 O) 3.40 -0.27 -0.06", "In 1 (4 O) 3.61 0.23 -0.03", "O 93 (In2Zn2) 3.71 -0.42 -0.05", "O 129 (In2Zn2) 3.89 0.40 -0.06", "In 33 (6 O) 3.94 0.10 -0.12"]}, "initial-state_shifts_in_r²SCAN_of_the_cell's_95_O": {"mean_change_from_the_perfect_film_of_the_12_within_4_Å_eV": 0.05, "greatest_eV": {"here": 0.84, "at_the_same_sites_in_the_perfect_film": 0.82}, "number_over_+0.8_eV": {"here": 1, "at_the_same_sites_in_the_perfect_film": 1}}, "rough_addition_to_the_shifts_beside_the_defect_if_it_were_alone,_with_no_background_or_free_carriers,_as_a_point_charge_in_the_film's_calculated_static_permittivity_eV": 0.18, "mean_seconds_for_one_hole_on_16_vCPUs,_with_the_last_two_starting_from_r²SCAN's_orbitals": {"the start in PBEsol": 232, "r²SCAN": 510, "LAK": 553, "HSE06": 2216}, "run_times": ["r²SCAN ground state, with core levels and field gradients, in VASP, 2 runs (168 atoms): 753 to 995 s each on 16 vCPUs (AMD EPYC).", "single points with a core hole in r²SCAN, then LAK, then HSE06, in VASP, 2 runs (168 atoms): 3,403 to 3,624 s each on 16 vCPUs (AMD EPYC, Intel Xeon).", "LAK ground state, with core levels and field gradients, in VASP (168 atoms): 854 s on 16 vCPUs (Intel Xeon).", "HSE06 ground state, with core levels and field gradients, in VASP (168 atoms): 3,046 s on 16 vCPUs (Intel Xeon)."]}